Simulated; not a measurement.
{"formula": "VSiTe3", "space_group": "P-1", "property": "orbital make-up of the electronic states", "method": {"name": "r²SCAN+rVV10, with Löwdin's projections of the states", "program": "our DFT code", "known_error": "In our tests on 61 crystals, our DFT code and VASP agreed within 0.05 eV on a centre and 1 point on a share nine times in ten, but another choice of orbitals often changes a share by 10 to 60% of itself, and typically moves a centre by 0.1 eV, or by 0.3 for an early metal's d and 0.7 for a metal's p."}, "notes": ["Our DFT code projects the states on free atoms' orbitals, made orthogonal by Löwdin's method, and our own script averages over energy, so counts and shares are approximate.", "A shell's centre is the mean energy of the middle 80% of its filled states, over all its element's atoms, and its marks are the means around their 10% and 90% points. Its count includes its share of the bonds, so a formally empty shell has one too.", "Energies are from the Fermi level, and states are counted down to −17 eV. A shell may have gaps between its marks, so its centre is a mean and needn't be a level. Weight in a distant band can pull a mark far out, and the centre too.", "Densities of states are of both spins, and are converged to about 5%, except beside narrow peaks and in dips. Those at the Fermi level are averaged over about 0.1 eV, so beside a steep edge they take in its tail.", "The rest of the states lies in shells that aren't named, such as most elements' outer s, or in no orbital, as between the atoms. Most metals' empty p shells aren't projected on, so their neighbours' counts and shares take in part of that weight.", "These states are calculated without spin–orbit coupling, which would split Te 5p.", "The remaining notes are on the crystal's structure and ground state.", "r²SCAN+rVV10 can give a metal moments that are too large, or that the real one lacks, and can choose the wrong order."], "caution": "The crystal's structure or ground state is in some doubt; see the notes after the results.", "structure": {"cell": {"a": 6.815, "b": 6.821, "c": 7.806, "alpha": 64.31, "beta": 64.74, "gamma": 61.28}, "sites": [["V", "2i", 0.1554, 0.154, 0.0022], ["Si", "2i", 0.4419, 0.4454, 0.1684], ["Te", "2i", 0.0584, 0.4156, 0.2503], ["Te", "2i", 0.2373, 0.9394, 0.7358], ["Te", "2i", 0.4198, 0.7732, 0.25]], "relaxed_in": "r²SCAN+rVV10", "starting_structure": "a calculated one from the Alexandria database"}, "values": {"filled_shells": {"V 3d": {"electrons_per_atom": 3.8, "centre_eV": -1.24, "lower_mark_eV": -3.3, "upper_mark_eV": -0.3}, "Si 3p": {"electrons_per_atom": 2.6, "centre_eV": null, "lower_mark_eV": null, "upper_mark_eV": -1.3}, "Te 5s": {"electrons_per_atom": 1.8, "centre_eV": -10.96, "lower_mark_eV": -12.2, "upper_mark_eV": -6.3}, "Te 5p": {"electrons_per_atom": 4.3, "centre_eV": -2.54, "lower_mark_eV": -5.0, "upper_mark_eV": -0.8}}, "states_at_the_fermi_level_per_eV_per_atom": 0.31, "mean_states_per_eV_per_atom_in_ranges_from_the_fermi_level": {"−1.5 to 0 eV": 0.85, "−0.3 to 0 eV": 0.5, "0 to 0.3 eV": 0.28, "0 to 1.5 eV": 0.19}, "shares_at_the_fermi_level_percent": {"V 3d": 61, "Te 5p": 33, "Si 3p": 3, "Te 5s": 1, "the rest": 2}, "states_at_the_fermi_level_per_eV_per_atom_of_its_element": {"V 3d": 0.94, "Si 3p": 0.04, "Te 5s": 0.005, "Te 5p": 0.17}}, "ground_state": {"method": "r²SCAN+rVV10", "program": "our DFT code", "energy_above_hull_meV_per_atom": 25, "magnetic_order": "ferromagnetic", "kind_of_order_is_decided_in_this_method": false}, "notes_on_the_results": {"notes": ["Part of Si 3p lies far down, among the s bands, which pull its lower mark down to −11.2 eV, and can pull its centre too, which comes out at −4.71 eV, so neither is given as a value.", "Within 1.5 eV of the Fermi level the density of states, per eV and atom and averaged over about 0.1 eV, is highest (1.14) at −1.40 eV. Within 1.5 eV of the Fermi level it is lowest (0.015) at +0.90 eV.", "The remaining notes are on the crystal's structure and ground state.", "The crystal's relaxation began in space group R-3 with 10 atoms in the primitive cell, and didn't keep that symmetry.", "The magnetic order is undecided, since the lowest states are too close to rank with confidence."]}, "run_times": {"this_property": ["Our DFT code, r²SCAN+rVV10 single point with density of states (20 atoms, 108 k-points, 660-point k-mesh for the density of states, spin-polarised): 7.3 min on 16 vCPUs (AMD EPYC)."]}}